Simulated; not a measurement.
{"formula": "Sc2Mn3Si4", "space_group": "P2_1/c", "property": "relaxed structure and formation energy", "method": {"name": "r²SCAN", "program": "dft", "known_error": "On magnetic metals in our tests, it missed measured formation enthalpies by 0.08 eV per atom and volumes by 2% on average. Its competing phases and elements may have used any of our builds. Put on one zero, their energies agreed within 0.13 meV per atom in nine of ten, but about one magnetic run in fifty ended in another state."}, "notes": ["A learned potential took the relaxation's first steps, and DFT finished it. No distortion of lower symmetry was looked for, except any that an order of spins or orbitals brings, so the crystal may be unstable against one.", "The hull is built from a list of measured and predicted phases of these elements, in the same method. Most of those were relaxed by a learned potential and then loosely by DFT, which in a few left the potential's cell as it was.", "In our tests the cohesive energies of 22 transition metals missed by 0.4 eV per atom on average, and a compound carries its elements' errors in proportion.", "The states at the Fermi level are averaged over about 0.1 eV.", "A label such as Mn1 counts that element's sites, in the structure's order.", "The formation energy is relative to hcp Sc (ferromagnetic in r²SCAN, unlike the real metal; the moments lower that metal by about 40 meV per Sc atom), antiferromagnetic δ-Mn (lower in r²SCAN than its usual form) and diamond Si.", "Our list of phases has no other structure of this formula, so none was compared.", "r²SCAN can give a metal moments that are too large, or that the real one lacks, and can choose the wrong order."], "values": {"formation_energy_eV_per_atom": -0.583, "energy_above_hull_meV_per_atom": 9, "cohesive_energy_eV_per_atom": 4.63, "band_gap_eV": 0.0, "states_at_fermi_level_per_eV_per_atom": 0.46, "unenhanced_sommerfeld_coefficient_mJ_per_K2_per_mol_of_atoms": 1.09, "density_g_per_cm3": 4.66, "volume_Å3_per_atom": 14.53, "magnetic_order": "antiferromagnetic", "kind_of_order_is_decided_in_this_method": true, "net_moment_μB_per_formula_unit": 0.0, "dimensions_of_bonding": 3, "is_polar": false, "nearest_neighbours_Å": {"Mn–Si": 2.41, "Sc–Si": 2.68}, "neighbours": {"Sc": "7 Si at 2.68 to 2.90 Å, 8 Mn at 3.06 to 3.56 Å and 3 Sc (1 at 3.23 and 2 at 3.40 Å)", "Mn1": "6 Si (2 at 2.52 and 4 at 2.55 Å), 4 Mn (2 at 2.88 and 2 at 2.95 Å) and 4 Sc (2 at 3.07 and 2 at 3.11 Å)", "Mn2": "6 Si at 2.41 to 2.52 Å, 2 Mn at 2.88 and 2.95 Å and 2 Sc at 3.06 and 3.08 Å", "Si1": "5 Mn at 2.44 to 2.55 Å, 1 Si at 2.45 Å and 3 Sc (1 at 2.68, 1 at 2.75 and 1 at 2.76 Å)", "Si2": "4 Mn (1 at 2.41, 2 at 2.45 and 1 at 2.52 Å), 1 Si at 2.48 Å and 4 Sc (1 at 2.68, 2 at 2.74 and 1 at 2.90 Å)"}, "lowest_mixture_of_other_formulas": [{"formula": "Mn5Si3", "space_group": "P6_3/mcm", "share_of_atoms": 0.444, "formation_energy_eV_per_atom": -0.378, "structure_is_from": "the Materials Project"}, {"formula": "ScSi", "space_group": "Cmcm", "share_of_atoms": 0.444, "formation_energy_eV_per_atom": -0.87, "structure_is_from": "the Materials Project"}, {"formula": "MnSi", "space_group": "P2_13", "share_of_atoms": 0.111, "formation_energy_eV_per_atom": -0.332, "structure_is_from": "the Materials Project"}], "energy_above_that_mixture_meV_per_atom": 9}, "structure": {"cell": {"a": 6.507, "b": 6.564, "c": 6.488, "beta": 109.33}, "sites": [["Sc", "4e", 0.3117, 0.1722, 0.4383], ["Mn", "2a", 0, 0, 0], ["Mn", "4e", 0.2579, 0.6586, 0.2524], ["Si", "4e", 0.006, 0.6337, 0.8706], ["Si", "4e", 0.408, 0.5459, 0.6331]], "relaxed_in": "r²SCAN", "before_relaxation": {"source": "a calculated one from the Alexandria database", "space_group": "P2_1/c", "cell": {"a": 6.39, "b": 6.396, "c": 6.392, "beta": 109.85}, "sites": [["Sc", "4e", 0.3108, 0.1681, 0.4458], ["Mn", "2a", 0, 0, 0], ["Mn", "4e", 0.2604, 0.6463, 0.243], ["Si", "4e", 0.0118, 0.6429, 0.8664], ["Si", "4e", 0.3969, 0.5523, 0.6258]]}}, "notes_on_the_results": {"notes": ["The relaxed crystal is itself among the listed phases, one from Alexandria."]}, "run_times": {"relaxation_and_ground_state": ["The learned potential PET-OMat, first guess at the structure, which DFT may not use (18 atoms): 8 s on 4 vCPUs (AMD EPYC).", "r²SCAN single point (18 atoms, 40 k-points, spin-polarised): 19 s on 4 vCPUs (AMD EPYC).", "r²SCAN single point, 29 runs: from 7 s (18 atoms, 180 k-points, light settings) to 67 s (36 atoms, 90 k-points, spin-polarised, light settings) on 16 vCPUs, summing to 11 min.", "r²SCAN relaxation, 3 runs (spin-polarised): from 40 s (36 atoms, 80 k-points, 6 steps) to 46 s (18 atoms, 150 k-points, 6 steps) on 16 vCPUs (AMD EPYC), summing to 2.2 min.", "r²SCAN single point with band energies (36 atoms, 180 k-points, bands at 148 k-points, spin-polarised): 1.8 min on 16 vCPUs (AMD EPYC).", "Together these used 4.1 vCPU-hours."]}}